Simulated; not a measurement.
{"formula": "BaAuIn2", "space_group": "Cmcm", "property": "optical response and colour of a metal", "method": {"name": "r²SCAN", "program": "dft", "known_error": "In our tests on 21 metals, its reflectance near 633 nm missed the measured one by 4 percentage points in the median, but by 19 to 28 in copper, TiN and AuAl₂, and in an earlier test by 38 in VN."}, "notes": ["The spectrum is that of independent particles, without local fields or spin–orbit coupling. The free electrons' damping isn't calculated, but taken as 0.1 eV. The transitions between bands are smeared by 0.1 eV, and their lifetimes, which would smooth peaks and dips, are left out.", "A reflectance is a flat surface's at normal incidence, and the colour is that of its mirror reflection in daylight. They and ε are means over polarisations. The film is free-standing and has that mean ε, and the sunlight is AM1.5G. The sphere is far smaller than the wavelength, and a value for a range is a mean over photon energy. The dip is the lowest clear local minimum from 390 to 750 nm, and its place is only rough.", "r²SCAN puts the filled d bands of Au too high, so any transitions from them begin too low, in a true metal by some tenths of an eV.", "The lowest plasmon is taken as the first energy at which ε₁ rises through zero with an ε₂ under 2, or under 5 if that zero is sharp. The strongest peak of energy loss can lie far higher. Over 8 eV ε₁ often grazes zero, so the plasmon can be many eV wide, and another zero could have counted. Its energy hasn't been tested against measurement."], "values": {"unscreened_plasma_energy_of_free_electrons_eV": 3.94, "least_unscreened_plasma_energy_over_polarisations_eV": 3.33, "polarisation_of_plasmon_and_onset": "along c", "lowest_plasmon_eV": 9.71, "interband_onset_eV": null, "reflectance_percent": {"450 nm": 53, "550 nm": 55, "633 nm": 54, "650 nm": 54}, "permittivity_at_633_nm": {"ε1": 0.18, "ε2": 19}, "dip_in_reflectance": {"wavelength_nm": 460, "reflectance_percent": 53}, "interband_ε2": {"0.5 eV": 47, "0.75 eV": 36, "1 eV": 26, "1.25 eV": 20, "1.5 eV": 21, "2 eV": 19, "3 eV": 14, "5 eV": 4.0}, "colour_CIELAB": {"L*": 79, "a*": -2, "b*": 2, "C*": 2}, "sunlight_absorbed_by_an_opaque_piece_percent": 42, "daylight_through_a_10_nm_film_percent": 24, "width_of_hyperbolic_range_eV": 0.0, "absorption_of_a_small_sphere_in_water_um2_per_um3": {"400 to 700 nm": 17, "700 to 1350 nm": 6.2}, "mean_interband_ε2_from_800_to_2500_nm": 29}, "structure": {"cell": {"a": 4.576, "b": 12.557, "c": 7.996}, "sites": [["Ba", "4c", 0, 0.0513, 0.25], ["Au", "4c", 0, 0.7738, 0.25], ["In", "8f", 0, 0.339, 0.0572]], "relaxed_in": "r²SCAN", "starting_structure": "a calculated one from the Alexandria database"}, "ground_state": {"method": "r²SCAN", "program": "dft", "energy_above_hull_meV_per_atom": 28, "magnetic_order": "none"}, "notes_on_the_results": {"notes": ["The free electrons' plasma energy is 3.94 eV (4.0 along a, 3.3 along b and 4.4 along c). The plasmon is given for light polarised along c, where the crystal conducts best. That polarisation's ε₁ first rises through zero at 1.46 eV, but with an ε₂ of 19 that is too damped to count as a plasmon. The lowest zero that is sharp, or has little loss, is the plasmon at 9.71 eV.", "For light polarised along c, the ε₂ of the transitions between bands is already over 1 at 0.3 eV, the lowest energy that is looked at, so no onset is given. A clear window, in which it stays under 1 just above the plasmon, is looked for only where the plasmon lies under 5 eV.", "At 633 nm, by axis, ε is 2.0 + 19i along a, −3.8 + 14i along b and 2.3 + 25i along c. Depending on the polarisation, it reflects 51% along a, 54% along b and 56% along c, a contrast of 4 points by the unrounded values.", "The absorption of a small sphere of it in water has no strong, clear peak between 0.5 and 5 eV, but rises to 131 μm² per μm³ by 5 eV. The sphere's plasmon needs ε₁ near −3.5 and a small ε₂.", "From 0.93 eV to 2.30 eV, ε₁ is negative for one polarisation and positive for another. But to count as hyperbolic it has to be larger in size than ε₂ in both, and no such range is 0.05 eV wide. Within that stretch it comes nearest at 1.55 eV, where ε is 6.0 + 23i along a, −5.7 + 23i along b and 1.5 + 20i along c."]}, "run_times": {"this_property": ["r²SCAN single point with independent-particle optics (8 atoms, 300 k-points, 130 bands, k·p interpolation between the k-points): 2.6 min on 4 vCPUs (AMD EPYC)."]}}